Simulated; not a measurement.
{"material": "amorphous Si₀.₆Hf₀.₄O₂ on Ga₂AsP", "family": "amorphous insulators on silicon, germanium and other cubic channels", "design": {"channel": "Ga2AsP", "host": "Si", "guest": "Hf", "share": 0.4, "nitrogen": 0}, "what": "one cell of amorphous Si₀.₆Hf₀.₄O₂", "formula": "Hf14O70Si21", "method": "Quenched from the melt with the learned potential PET-MAD, which also gave the vibrations, and relaxed with its cell in r²SCAN (our DFT code). The gap with vibrations is from one snapshot, so its difference from the gap at rest is noisy. A gap is at Γ. It passes over one filled level for every 20 anions, and up to as many empty ones that are spread over fewer than ten atoms. The optical permittivity is from r²SCAN in VASP.", "check_against_measurements": {"summary": "This method failed its check, against internal photoemission from one group on 12 channels and photoemission from seven groups on silicon. Between channels, a change in the insulator's conduction edge over the channel's valence edge was 0.68 eV off (root mean square), where 0.5 was allowed and predicting no change gives 0.70. A change of insulator was 0.69 eV off for electrons, against 0.64, and 0.87 for holes, against 0.92. Without silica, both were about twice as far off as predicting no change. Against internal photoemission, the conduction edges of insulators other than silica lay 0.5 eV too low on silicon, on average, and 0.5 eV too high on germanium. Barriers for holes were 0.7 eV too high on average, and Al₂O₃'s and HfO₂'s on silicon 0.9 to 2.3 eV too high. Nine of the alloy channels weren't compared, SiGe among them. The channel's gap, which the barrier for electrons subtracts, is unchecked, as are the density, the permittivity and the bonds.", "properties": {}}, "caveats": ["By our own rule, a cell is partly crystallised if its cations' strongest Bragg peak is over half a perfect crystal's. Glassy ones have 0.15 to 0.4 of it, and some lie between.", "The hybrid's gaps of these glasses can miss those of real films by about 2 eV either way. Silica's is 9.9 eV against a measured 8.9 (Afanas'ev and Stesmans, 2000)."], "quench_ps": 13.8, "partly_crystallised": false, "density_g_cm3": 4.181, "optical_permittivity_zz": 2.547, "gap_ev": {"r2scan": 4.886, "hse06": 6.002, "dielectric_dependent_pbe0": 8.16, "dielectric_dependent_pbe0_with_vibrations": 7.503}, "cations": {"Hf": {"anions_around": 5.214, "median_bond_angstrom": 2.019}, "Si": {"anions_around": 4.0, "median_bond_angstrom": 1.622}}, "largest_force_left_ev_angstrom": 0.033, "structure_from_learned_potential": {"lattice_angstrom": [[11.819, 0.0, 0.0], [0.0, 11.819, 0.0], [0.0, 0.0, 11.819]], "sites_fractional": [["O", 0.1886, 0.1945, 0.0683], ["Hf", 0.5766, 0.8851, 0.4629], ["Si", 0.0656, 0.5148, 0.826], ["O", 0.3255, 0.4731, 0.7073], ["Hf", 0.641, 0.5967, 0.6219], ["O", 0.8568, 0.1583, 0.5878], ["O", 0.6915, 0.7476, 0.5221], ["Hf", 0.7637, 0.4162, 0.3664], ["O", 0.4967, 0.8227, 0.8223], ["O", 0.6446, 0.2109, 0.671], ["Si", 0.3288, 0.5794, 0.6208], ["O", 0.3499, 0.9617, 0.7552], ["O", 0.6187, 0.1029, 0.9578], ["Si", 0.2675, 0.934, 0.8606], ["O", 0.2805, 0.6951, 0.6757], ["O", 0.7118, 0.865, 0.8609], ["O", 0.0093, 0.2481, 0.9464], ["O", 0.5734, 0.4595, 0.6848], ["O", 0.8306, 0.6697, 0.3371], ["Si", 0.6139, 0.7674, 0.8673], ["O", 0.3687, 0.7627, 0.1586], ["O", 0.5739, 0.3612, 0.3191], ["Si", 0.5121, 0.2108, 0.6206], ["O", 0.6361, 0.5449, 0.445], ["O", 0.2482, 0.5447, 0.5106], ["O", 0.5702, 0.0133, 0.7366], ["O", 0.8792, 0.8526, 0.4531], ["Si", 0.3942, 0.092, 0.4376], ["O", 0.7278, 0.4348, 0.8664], ["O", 0.1638, 0.4276, 0.3333], ["O", 0.6824, 0.8392, 0.3338], ["Si", 0.5244, 0.1998, 0.9845], ["Si", 0.209, 0.6047, 0.028], ["Si", 0.8222, 0.461, 0.7722], ["O", 0.1806, 0.8344, 0.8244], ["O", 0.0679, 0.3711, 0.1344], ["O", 0.7928, 0.5405, 0.6668], ["O", 0.6272, 0.6544, 0.7886], ["Si", 0.2663, 0.8308, 0.0864], ["O", 0.2353, 0.9169, 0.1865], ["Si", 0.2668, 0.1659, 0.9589], ["O", 0.325, 0.8859, 0.9765], ["O", 0.8457, 0.3278, 0.7171], ["O", 0.4809, 0.0977, 0.5433], ["O", 0.8669, 0.0752, 0.3218], ["O", 0.7391, 0.3339, 0.5119], ["Si", 0.0614, 0.2474, 0.0748], ["Hf", 0.5666, 0.4459, 0.8473], ["O", 0.4846, 0.8578, 0.6008], ["O", 0.0274, 0.0082, 0.5057], ["Si", 0.4728, 0.3166, 0.3962], ["Hf", 0.9713, 0.2184, 0.7886], ["O", 0.9046, 0.4857, 0.4214], ["O", 0.2109, 0.0535, 0.8976], ["Si", 0.9329, 0.1905, 0.2855], ["Si", 0.1103, 0.4727, 0.2141], ["O", 0.2189, 0.3186, 0.5248], ["Hf", 0.2523, 0.3189, 0.7154], ["O", 0.8546, 0.1033, 0.813], ["O", 0.2119, 0.5395, 0.1495], ["Si", 0.7653, 0.2569, 0.616], ["Si", 0.7731, 0.771, 0.4077], ["O", 0.9306, 0.4998, 0.8432], ["O", 0.2126, 0.8316, 0.413], ["O", 0.5125, 0.3091, 0.5237], ["Si", 0.2433, 0.4258, 0.4423], ["Hf", 0.0602, 0.8325, 0.4783], ["O", 0.5601, 0.2655, 0.0983], ["O", 0.1028, 0.1912, 0.6787], ["Hf", 0.5908, 0.4197, 0.155], ["O", 0.8429, 0.2899, 0.2939], ["O", 0.0884, 0.6323, 0.7609], ["Si", 0.1607, 0.7416, 0.7255], ["Hf", 0.8491, 0.0267, 0.4752], ["O", 0.2571, 0.2699, 0.8725], ["Hf", 0.7012, 0.0303, 0.8367], ["Hf", 0.1184, 0.1533, 0.5089], ["Hf", 0.3344, 0.853, 0.3119], ["O", 0.4121, 0.2015, 0.3555], ["O", 0.1716, 0.7365, 0.0526], ["O", 0.2629, 0.0802, 0.4675], ["O", 0.0868, 0.8083, 0.6342], ["Hf", 0.4872, 0.5839, 0.3911], ["O", 0.5407, 0.5025, 0.0103], ["O", 0.1253, 0.5332, 0.9482], ["Si", 0.4755, 0.9148, 0.7236], ["O", 0.6895, 0.9968, 0.5063], ["O", 0.5901, 0.7334, 0.9978], ["O", 0.9837, 0.1725, 0.1589], ["O", 0.3366, 0.611, 0.9789], ["Hf", 0.4708, 0.6483, 0.071], ["O", 0.0089, 0.5603, 0.2404], ["O", 0.3977, 0.1439, 0.9948], ["O", 0.4953, 0.5595, 0.2186], ["O", 0.3793, 0.4242, 0.3926], ["O", 0.7335, 0.4686, 0.2047], ["O", 0.4527, 0.6043, 0.5642], ["O", 0.0315, 0.6765, 0.4292], ["Si", 0.9478, 0.5974, 0.3588], ["O", 0.524, 0.2924, 0.8826], ["O", 0.4392, 0.9768, 0.3726], ["O", 0.0354, 0.2092, 0.3783], ["O", 0.4013, 0.2342, 0.6943], ["O", 0.0999, 0.4005, 0.7596], ["O", 0.4606, 0.7491, 0.3755]]}, "structure_after_r2scan": {"lattice_angstrom": [[11.56, -0.239, 0.018], [-0.239, 12.115, -0.25], [0.018, -0.25, 11.944]], "sites_fractional": [["O", 0.1821, 0.1965, 0.0623], ["Hf", 0.5746, 0.8759, 0.4684], ["Si", 0.0642, 0.5125, 0.8297], ["O", 0.3084, 0.4765, 0.7009], ["Hf", 0.6403, 0.5999, 0.6273], ["O", 0.8577, 0.1609, 0.577], ["O", 0.6865, 0.7441, 0.5128], ["Hf", 0.7658, 0.4121, 0.3672], ["O", 0.504, 0.8297, 0.8271], ["O", 0.6442, 0.2261, 0.6671], ["Si", 0.325, 0.5785, 0.6189], ["O", 0.3532, 0.9617, 0.7671], ["O", 0.6178, 0.1055, 0.9738], ["Si", 0.2628, 0.9318, 0.8659], ["O", 0.2801, 0.6944, 0.6712], ["O", 0.7216, 0.8849, 0.8826], ["O", 0.0013, 0.2515, 0.9488], ["O", 0.5527, 0.4905, 0.7161], ["O", 0.8286, 0.673, 0.3268], ["Si", 0.6275, 0.7821, 0.8634], ["O", 0.3854, 0.7669, 0.1509], ["O", 0.5759, 0.3594, 0.3173], ["Si", 0.5121, 0.2247, 0.6156], ["O", 0.6352, 0.5402, 0.4463], ["O", 0.2492, 0.5422, 0.5038], ["O", 0.5791, 0.0171, 0.7453], ["O", 0.8784, 0.8535, 0.4491], ["Si", 0.399, 0.0905, 0.4376], ["O", 0.7238, 0.4232, 0.8608], ["O", 0.1586, 0.4266, 0.331], ["O", 0.679, 0.8365, 0.3319], ["Si", 0.5182, 0.1953, 0.9876], ["Si", 0.2155, 0.5975, 0.0322], ["Si", 0.8193, 0.4561, 0.7692], ["O", 0.1793, 0.8278, 0.8245], ["O", 0.0644, 0.3685, 0.1345], ["O", 0.7846, 0.5263, 0.6659], ["O", 0.6632, 0.7009, 0.7601], ["Si", 0.2748, 0.8259, 0.0879], ["O", 0.2365, 0.9009, 0.1944], ["Si", 0.2571, 0.1621, 0.952], ["O", 0.3195, 0.8921, 0.9816], ["O", 0.8523, 0.3289, 0.7125], ["O", 0.4827, 0.1082, 0.5451], ["O", 0.8563, 0.0751, 0.32], ["O", 0.7469, 0.3337, 0.5099], ["Si", 0.0543, 0.2465, 0.0743], ["Hf", 0.5589, 0.4268, 0.8597], ["O", 0.4835, 0.8635, 0.6079], ["O", 0.027, 0.0075, 0.5084], ["Si", 0.4728, 0.3153, 0.3945], ["Hf", 0.977, 0.2294, 0.7883], ["O", 0.9006, 0.5017, 0.4206], ["O", 0.1983, 0.0461, 0.8968], ["Si", 0.9299, 0.1858, 0.2844], ["Si", 0.1082, 0.4708, 0.2139], ["O", 0.2135, 0.3207, 0.5205], ["Hf", 0.2464, 0.3192, 0.712], ["O", 0.854, 0.1167, 0.8058], ["O", 0.2142, 0.5372, 0.1519], ["Si", 0.7708, 0.2585, 0.61], ["Si", 0.7702, 0.77, 0.4005], ["O", 0.9254, 0.5048, 0.844], ["O", 0.2162, 0.8444, 0.4243], ["O", 0.5132, 0.3186, 0.5215], ["Si", 0.2396, 0.4224, 0.4384], ["Hf", 0.0591, 0.8352, 0.4859], ["O", 0.5455, 0.2735, 0.0972], ["O", 0.1056, 0.196, 0.6733], ["Hf", 0.5916, 0.4216, 0.159], ["O", 0.8498, 0.2892, 0.2996], ["O", 0.0934, 0.6225, 0.7629], ["Si", 0.1582, 0.7349, 0.7247], ["Hf", 0.848, 0.0242, 0.4703], ["O", 0.2494, 0.2588, 0.8636], ["Hf", 0.7055, 0.0396, 0.8513], ["Hf", 0.1183, 0.1528, 0.5047], ["Hf", 0.3359, 0.8464, 0.3166], ["O", 0.42, 0.1946, 0.3556], ["O", 0.1817, 0.7261, 0.0527], ["O", 0.2643, 0.0843, 0.4678], ["O", 0.0787, 0.7926, 0.6364], ["Hf", 0.4873, 0.5812, 0.3932], ["O", 0.5495, 0.4983, 0.014], ["O", 0.1276, 0.5283, 0.9498], ["Si", 0.4801, 0.9182, 0.7325], ["O", 0.688, 0.9912, 0.511], ["O", 0.5999, 0.7222, 0.9805], ["O", 0.9757, 0.1705, 0.1558], ["O", 0.3475, 0.5998, 0.9856], ["Hf", 0.4857, 0.6467, 0.0724], ["O", 0.007, 0.5564, 0.2365], ["O", 0.3878, 0.1391, 0.9911], ["O", 0.5042, 0.5625, 0.2207], ["O", 0.3779, 0.4168, 0.3878], ["O", 0.7424, 0.4602, 0.2061], ["O", 0.4541, 0.6022, 0.5654], ["O", 0.0351, 0.688, 0.4149], ["Si", 0.9455, 0.6047, 0.3504], ["O", 0.5221, 0.2724, 0.8796], ["O", 0.4409, 0.9725, 0.3792], ["O", 0.0394, 0.1984, 0.3723], ["O", 0.4007, 0.2518, 0.6893], ["O", 0.0903, 0.3937, 0.7684], ["O", 0.4531, 0.7417, 0.3802]]}, "run_times": ["r²SCAN and HSE06 on the channel's crystal in our DFT code (8 atoms): 49 s on 16 vCPUs (AMD EPYC).", "melt, quench and vibrations of the glass with PET-MAD, 6 runs (105 atoms): 2,410 to 2,754 s each on 4 vCPUs (AMD EPYC).", "r²SCAN relaxation of the glass in our DFT code, 6 runs (105 atoms): 123 to 707 s each on 16 vCPUs (AMD EPYC, Intel Xeon).", "levels of the glass in our DFT code, once with HSE06 and twice with dielectric-dependent PBE0, 6 runs (105 atoms): 325 to 522 s each on 16 vCPUs (AMD EPYC).", "melt and quench of the insulator on the channel with PET-MAD, 10 runs (235 atoms): 543 to 1,776 s each on 16 vCPUs (AMD EPYC, Intel Xeon).", "r²SCAN relaxation of the stack in our DFT code, 10 runs (235 atoms): 222 to 761 s each on 16 vCPUs (AMD EPYC, Intel Xeon)."]}